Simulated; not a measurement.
{"formula": "LaPdPtAl", "space_group": "R3m", "property": "electric field gradients and quadrupole couplings", "method": {"name": "r²SCAN", "program": "our DFT code", "known_error": "These runs use's own PAW data, which differ from the ground state's."}, "notes": ["The gradients are for atoms at rest. Vzz is the tensor's principal value of largest size. A coupling is the size of eQVzz/h, for the isotope's tabulated quadrupole moment Q (Stone, IAEA, INDC(NDS)-0833, 2021).", "Spin–orbit coupling is left out, which can move the gradients at and beside Pt. In our tests it moved some heavy elements' by next to nothing, and Bi's in Bi₂Se₃ by over half.", "We haven't compared a gradient at Pt with measurement, so the known error doesn't cover it."], "caution": "Some of these results are doubtful; see the notes after them.", "values": {"sites": {"La": {"Vzz_1e21_V_per_m2": -12.3, "asymmetry": 0.0, "isotope": "139La", "quadrupole_coupling_size_MHz": 61.1, "highest_NQR_line_MHz": 13.1}, "Pd": {"Vzz_1e21_V_per_m2": 8.78, "asymmetry": 0.0, "isotope": "105Pd", "quadrupole_coupling_size_MHz": 140, "highest_NQR_line_MHz": 42.0}, "Pt": {"Vzz_1e21_V_per_m2": 20.9, "asymmetry": 0.0, "Vzz_axis": "along c"}, "Al": {"Vzz_1e21_V_per_m2": 3.55, "asymmetry": 0.0, "isotope": "27Al", "quadrupole_coupling_size_MHz": 12.6, "highest_NQR_line_MHz": 3.77}}}, "structure": {"cell": {"a": 4.352, "c": 15.267}, "sites": [["La", "3a", 0, 0, 0], ["Pd", "3a", 0, 0, 0.2085], ["Pt", "3a", 0, 0, 0.7911], ["Al", "3a", 0, 0, 0.4941]], "relaxed_in": "r²SCAN", "starting_structure": "a calculated one from the Alexandria database"}, "ground_state": {"method": "r²SCAN", "program": "our DFT code", "energy_above_hull_meV_per_atom": 31, "magnetic_order": "none"}, "notes_on_the_results": {"notes": ["By Löwdin's projections in our DFT code, Pt's d orbitals hold 9.05 electrons, and dxy + dx²−y² − (dxz + dyz)/2 − dz² is −0.07, with z along the axis of Vzz. These counts move charge from anions to cations, so they compare only between sites with like neighbours, and to about 0.03 electron. A positive imbalance makes Vzz more positive, but uneven p orbitals, which aren't counted, often outweigh it.", "The gradient at Pd and Pt is what is left of large parts that cancel. In our repeats of gradients over 0.3 × 10²¹ V/m² that passed our other checks, our DFT code's and VASP's sizes differed by over a quarter at 3 of 36 sites of Pd.", "At La, Pd and Al, a coarser mesh of k-points may change the gradient by up to a quarter, or by 0.04 × 10²¹ V/m² where it is small."]}, "run_times": {"this_property": ["Our DFT code, r²SCAN single point with electric field gradients (4 atoms, 16,000 k-points): 3.1 min on 4 vCPUs (Intel Xeon).", "Our DFT code, r²SCAN single point with electric field gradients on a coarser k-mesh as a check (4 atoms, 5,400 k-points): 1.7 min on 4 vCPUs (Intel Xeon).", "Our DFT code, r²SCAN single point (4 atoms, 2,560 k-points): 37 s on 4 vCPUs (AMD EPYC).", "Together these used 22 vCPU-minutes."]}}